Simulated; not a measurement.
{"formula": "Hg3AsS4Cl", "space_group": "P6_3mc", "property": "relaxed structure and ground state", "method": {"name": "revPBE", "program": "dft", "in_general": "The crystal is relaxed with density functional theory in a plane-wave PAW code, using revPBE, a GGA functional, with spin. DFT starts from a learned potential's guess (PET-MAD or PET-OMat) where that lies near the starting structure, and from the starting structure too where the guess goes far. A few collinear magnetic orders are tried wherever a moment survives, and the relaxation keeps the starting symmetry unless such an order lowers it. All this is at 0 K, for perfectly ordered crystals, without zero-point energy, spin–orbit coupling, a Hubbard U or long-range dispersion forces."}, "values": {"volume_Å3_per_atom": 37.77, "density_g_per_cm3": 4.11, "formation_energy_eV_per_atom": -0.162, "band_gap_eV": 1.99, "least_direct_gap_eV": 1.99, "magnetic_order": "none"}, "structure": {"cell": {"a": 7.587, "c": 13.637}, "sites": [["Hg", "6c", 0.4994, 0.5006, 0], ["As", "2a", 0, 0, -0.0052], ["S", "2b", "1/3", "2/3", 0.0893], ["S", "6c", 0.1514, 0.8486, 0.4092], ["Cl", "2b", "1/3", "2/3", 0.6347]], "relaxed_in": "revPBE", "starting_structure": "a measured one from the Crystallography Open Database", "before_relaxation": {"space_group": "P6_3mc", "cell": {"a": 7.431, "c": 9.003}, "sites": [["Hg", "6c", 0.4959, 0.5041, 0], ["As", "2a", 0, 0, 0.0227], ["S", "2b", "1/3", "2/3", 0.1387], ["S", "6c", 0.1486, 0.8514, 0.3859], ["Cl", "2b", "1/3", "2/3", 0.7193]]}}, "measured": ["The calculation began from the structure of COD 4321633 (Inorganic Chemistry, 2000, doi:10.1021/ic0003527)."], "notes_on_the_results": {"notes": ["Relaxed Hg₃AsS₄Cl: space group P6_3mc, 18 atoms in the primitive cell, 37.77 Å³ per atom, 4.11 g/cm³", "Neighbours: Hg has 3 S (1 at 2.50 and 2 at 2.61 Å) and 1 Cl at 2.86 Å [HgS₃Cl, with angles of 91, 105, 111 and 124°]. As has 3 S at 2.31 Å [AsS₃ trigonal pyramid]. S1 has 3 Hg at 2.50 Å. S2 has 1 As at 2.31 Å and 2 Hg at 2.61 Å. Cl has 3 Hg at 2.86 Å. The shortest Hg–Hg distance is 3.78 Å.", "The strongest bonds, judged by their lengths, form layers, and the shortest contact between those is S–S at 4.98 Å.", "DFT ends in this structure from a learned potential's guess, which lay near the starting structure.", "Formation energy: −0.162 eV per atom, from fcc Hg (space group Fm-3m; revPBE puts this form 1 meV per atom lower than α-Hg), grey As (space group R-3m), orthorhombic S₈ (space group Fddd) and Cl₂ molecules.", "Magnetism: no moments survive from a start with parallel spins.", "Band gap (revPBE): 1.99 eV, direct, at Γ."]}, "run_times": {"this_calculation": ["The learned potential PET-MAD, first guess at the structure, which DFT may not use (18 atoms): 10 s on 4 vCPUs (AMD EPYC).", "revPBE single point (18 atoms, 3×3×3 k-mesh, spin-polarised): 18 s on 4 vCPUs (AMD EPYC).", "revPBE relaxation, 2 runs (18 atoms): 13 s (18 k-points, 2 steps) and 57 s (3×3×3 k-mesh, 15 steps) on 4 vCPUs (AMD EPYC).", "revPBE relaxation (18 atoms, 75 k-points, 2 steps): 11 s on 16 vCPUs (AMD EPYC).", "revPBE single point with band energies, 2 runs (18 atoms, 18 k-points): 13 s (bands at 3 k-points) and 36 s (bands at 26 k-points) on 4 vCPUs (AMD EPYC).", "Together these used 13 vCPU-minutes."]}}